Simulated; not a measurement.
{"title": "the first reaction of F₂ near the Si–O back bond of (*O)₃SiF, on α-cristobalite SiO₂(101) with 4.9 single silanols per nm²", "sort": "an etchant's first reaction at a bond", "process": "chemical etching, by neutral molecules or atoms in a vacuum, with no ions, light or solvent", "equation": "the surface + F₂(g) → F (near the surface, with no covalent bond to it) + F (on the site's own Si81), with none of the surface's bonds parted, where F113 isn't free, but shares its unpaired electron with O66, 2.1 Å away", "notation": "A star marks an atom that is bound to the rest of the solid, a dot a dangling bond, and (g) one molecule or atom in the gas.", "surface": "α-cristobalite SiO₂(101) with 4.9 single silanols per nm². On the reacting Si atom, F took the place of OH.", "molecules": ["F₂, fluorine"], "method": {"slab": "The slab was cut from the bulk crystal, with two sheets of tetrahedra. Its lowest layers are held at the bulk's places, and their cut bonds are capped with H. Its top was annealed with the learned potential PET-MAD-S 1.6, and r²SCAN+rVV10 then chose among several forms. For this record DFT relaxed all but the 40 held atoms of the slab's 111 (Si₃₂H₁₅O₆₃F), in a periodic cell of 12.86 by 12.86 Å at 99° (1.63 nm²) that is 22.5 Å high.", "dft": "Plane-wave PAW DFT, with a cutoff of 570 eV (around which the plane waves fade out), the Γ point alone, Gaussian smearing of 0.01 eV and a dipole correction. Each gas is one molecule in a box, at the same cutoff. Structures were converged on r²SCAN+rVV10's own forces, to 0.03 eV/Å unless a doubt says otherwise, by our optimiser, in which a learned potential only chooses the next point. Each energy is then a single point with a search for lower electronic states, magnetic ones included. The values in HSE06-D3(BJ), rev-vdW-DF2 and RPBE are such single points on r²SCAN+rVV10's structures, and not those methods' own minima or saddles. RPBE has no dispersion term, so can put a state that dispersion binds, as it does a large adsorbed molecule, far too high.", "search": "Paths were searched with the potential PET-MAD (PET-MAD-S 1.6, learned from r²SCAN without spin), with D3(BJ) added. From 7 choices of reacting atoms it relaxed 165 poses with the bonds half made, tried to climb from 27 of them to saddles, and drove the bonds from 16 other starts, and found 22 paths, repeats included. The choices were of these sorts: end on; side on. 4 of the lowest paths were then tried in DFT. The record gives one that runs downhill from the gas if there is one, and otherwise the lowest, preferring those without side reactions. Each saddle has a negative curvature in DFT, and was followed down on both sides. A lower path, or another reaction altogether, may exist. Any barrier between the gas and the path's start wasn't searched for in DFT. Beside those counts, a second search from 40 new starts, with another learned potential, offered DFT no further path. Paths that begin after some other reaction were refused.", "clusters": "A value “on a cluster” is the slab's in HSE06-D3(BJ), plus the named method's less HSE06-D3(BJ)'s on H5F3O3Si2, which is cut from each structure around the reacting atoms, with H on its 5 cut bonds. A gas is its own cluster. Those runs are the DFT code's, all-electron and scalar-relativistic, with the functionals in x2c-TZVPPall with added diffuse functions, and with no counterpoise correction. CCSD(T) is on restricted Hartree–Fock orbitals, with a frozen core and frozen natural orbitals, in x2c-TZVPPall, and MP2 adds the step to x2c-QZVPPall with diffuse functions, without extrapolating. Whatever the cluster leaves out, such as most of a molecule's binding by dispersion, stays the hybrid's.", "zero_point_terms": "They are harmonic, from the vibrations of 8 atoms at and around the reacting bonds, with all the others held.", "warnings": "The optimiser's points go through the program's interface for dynamics, which can warn of a trajectory's energy whenever the search jumps to an unrelated structure. A real change of electronic state at a given structure shows against its single point, and is then listed as a doubt."}, "known_errors": ["Where 17 saddles from the same search were set against experiments, mostly for small molecules on silicon and metals, r²SCAN+rVV10's energy from the gas was off by 0.38 eV on average (70% of their mean size), and too low in 16. Against seven measured activation energies of eliminations from silanes, halodisilanes and germanes in the gas, r²SCAN+rVV10 with zero-point terms was off by 0.18 eV on average (8%), and missed our mark on the changes between like reactions (0.28 eV off, or about 100% of their mean size). On those molecules ωB97M-V (7%) and CCSD(T) (5%) met our marks. The highest step of one atom's removal didn't predict the measured activation energies of eight whole etches of Si and SiO₂, and missed our mark. Three of those, all by halogens or their atoms, had a stage for which no path to a stable product was found, and the other five were off by 0.8 eV on average (about 80%).", "In a random 44 steps with a whole barrier, a harder search from another seed moved that by a mean 0.04 eV (3%), and lowered no highest saddle by over 0.05 eV, but in two it found only a barrier 0.3 or 0.5 eV (5 or 48%) higher. Of eight with a partial or stray path, it lowered one by 1.05 eV (75% of those barriers' mean). Of 11 with no barrier, it gave a saddle in one. ", "Energies are electronic ones, extrapolated to no smearing, with no zero-point, thermal or entropy terms and no spin–orbit coupling. They hold for this slab and coverage, and the slab's size wasn't varied for this case.", "Only this bond was searched, so the etchant may react more easily at another. "], "doubts": ["Some of these results are doubtful; see the notes after them."], "reacting_bonds": {"mechanism_searched": "A search for the cleavage of just this bond found no path from the whole etchant and surface. So this one asked only for one F–F bond's parting beside it, and the equation tells what followed.", "how_the_search_began": "side on", "bonds_to_break": ["F112–F113"], "pairs_that_the_search_drew_together": ["Si81–F112", "O85–F113"], "bonds_free_to_break_or_stay": ["Si81–O85"]}, "outcome": "One saddle was found on the path.", "values": [{"quantity": "barrier", "definition": "The energy of the saddle less that of the adsorbed complex. The path itself starts 0.04 eV above the latter, and no barrier between those two was calculated.", "eV": {"r²SCAN+rVV10": 1.27, "CCSD(T) on a cluster": null, "HSE06-D3(BJ)": 2.12, "rev-vdW-DF2": 1.12, "RPBE": 1.27, "ωB97M-V on a cluster": null}, "agreement": "The slab's 3 methods with dispersion span 1.00 eV, or 79% of r²SCAN+rVV10's value.", "zero_point_term_to_add_eV": {"r²SCAN+rVV10": -0.05}}, {"quantity": "saddle's energy from the gas", "definition": "The energy of the saddle less that of the reactants apart. It's negative where the saddle lies below the gas's level.", "eV": {"r²SCAN+rVV10": 1.04, "CCSD(T) on a cluster": null, "HSE06-D3(BJ)": 2.05, "rev-vdW-DF2": 0.9, "RPBE": 1.29, "ωB97M-V on a cluster": null}, "agreement": "The slab's 3 methods with dispersion agree on the sign, and span 1.15 eV, or 111% of r²SCAN+rVV10's value. RPBE, without dispersion, has the same sign as r²SCAN+rVV10.", "zero_point_term_to_add_eV": {"r²SCAN+rVV10": -0.03}}, {"quantity": "reverse barrier", "definition": "The energy of the saddle less that of the path's end.", "eV": {"r²SCAN+rVV10": 0.67, "CCSD(T) on a cluster": null, "HSE06-D3(BJ)": 1.1, "rev-vdW-DF2": 0.38, "RPBE": 0.38, "ωB97M-V on a cluster": null}, "agreement": "The slab's 3 methods with dispersion span 0.72 eV, or 107% of r²SCAN+rVV10's value.", "zero_point_term_to_add_eV": {"r²SCAN+rVV10": -0.02}}, {"quantity": "adsorption energy", "definition": "The energy of the adsorbed complex less that of the reactants apart. It's negative where the gas binds, before it reacts. Only places near the reacting sites were searched.", "eV": {"r²SCAN+rVV10": -0.23, "CCSD(T) on a cluster": -0.12, "HSE06-D3(BJ)": -0.08, "rev-vdW-DF2": -0.22, "RPBE": 0.01, "ωB97M-V on a cluster": -0.08}, "agreement": "The slab's 3 methods with dispersion agree on the sign, and span 0.15 eV, or 65% of r²SCAN+rVV10's value.", "zero_point_term_to_add_eV": {"r²SCAN+rVV10": 0.02}}, {"quantity": "reaction energy", "definition": "The energy of the path's end less that of the reactants apart. It's negative where the step releases energy. The product is the minimum in which this path ends, and may not be the lowest.", "eV": {"r²SCAN+rVV10": 0.36, "CCSD(T) on a cluster": null, "HSE06-D3(BJ)": 0.94, "rev-vdW-DF2": 0.52, "RPBE": 0.9, "ωB97M-V on a cluster": null}, "agreement": "The slab's 3 methods with dispersion agree on the sign, and span 0.58 eV, or 161% of r²SCAN+rVV10's value. RPBE, without dispersion, has the same sign as r²SCAN+rVV10.", "zero_point_term_to_add_eV": {"r²SCAN+rVV10": -0.02}}], "rate_constants": {"about": "log₁₀ of rates in s⁻¹ over one saddle at one site, by harmonic transition-state theory. Each takes its method's energies, and r²SCAN+rVV10's quantum vibrations of the atoms that the zero-point terms cover, with those under 50 cm⁻¹ raised to that. The spread is that of the methods with dispersion. It isn't the whole error, since tunnelling, other paths, anharmonic motion and the other atoms' entropy are left out. None is given where a barrier is too low for the theory, or from a molecule that the method binds by under 3kT. They haven't been checked against measurements, and aren't rates of growth or etching.", "tables": [{"of": "From the gas over the saddle. It's for a free site and an ideal gas at 1 Torr, and holds while adsorbed molecules mostly desorb again. None is given where they would mostly fill the site.", "rates": [{"celsius": 25, "log10_per_second": {"r²SCAN+rVV10": -14.4, "HSE06-D3(BJ)": -31.5, "rev-vdW-DF2": -12.1, "RPBE": -18.6}, "spread_in_decades": 19.4}, {"celsius": 250, "log10_per_second": {"r²SCAN+rVV10": -6.9, "HSE06-D3(BJ)": -16.6, "rev-vdW-DF2": -5.6, "RPBE": -9.3}, "spread_in_decades": 11.0}, {"celsius": 600, "log10_per_second": {"r²SCAN+rVV10": -2.7, "HSE06-D3(BJ)": -8.5, "rev-vdW-DF2": -1.9, "RPBE": -4.1}, "spread_in_decades": 6.6}]}, {"of": "From the adsorbed complex over the saddle. The molecule can desorb instead, so this doesn't rank gases by how readily they react.", "rates": [{"celsius": 25, "log10_per_second": {"r²SCAN+rVV10": -8.3, "HSE06-D3(BJ)": null, "rev-vdW-DF2": -5.7, "RPBE": null}}, {"celsius": 250, "log10_per_second": {"r²SCAN+rVV10": 0.7, "HSE06-D3(BJ)": null, "rev-vdW-DF2": 2.1, "RPBE": null}}]}, {"of": "Backwards from the path's end over the saddle.", "rates": [{"celsius": 25, "log10_per_second": {"r²SCAN+rVV10": 1.7, "HSE06-D3(BJ)": -5.5, "rev-vdW-DF2": 6.7, "RPBE": 6.6}, "spread_in_decades": 12.2}, {"celsius": 250, "log10_per_second": {"r²SCAN+rVV10": 6.6, "HSE06-D3(BJ)": 2.5, "rev-vdW-DF2": 9.4, "RPBE": 9.4}, "spread_in_decades": 6.9}, {"celsius": 600, "log10_per_second": {"r²SCAN+rVV10": 9.2, "HSE06-D3(BJ)": 6.8, "rev-vdW-DF2": 10.9, "RPBE": 10.9}, "spread_in_decades": 4.1}]}]}, "notes": ["CCSD(T) on a cluster gave no energy for the saddle and the path's end. A closed shell or a doublet on the cluster can't stand for the slab's spin.", "rev-vdW-DF2's values are less sure, since the program warned of the path's end (changed order).", "RPBE's values are less sure, since the program warned of the path's end (changed order).", "ωB97M-V on a cluster gave no energy for the saddle and the path's end. A closed shell or a doublet on the cluster can't stand for the slab's spin."], "states": {"about": "All of these are r²SCAN+rVV10's, unless a key names another method. An atom's number is its place in the cell, and a bonded neighbour is any atom within about 1.3 times the sum of the covalent radii, which at a saddle can be a mere contact. Energies count from the surface before the step, with any arriving gas far away. An imaginary wavenumber is from DFT's curvature along a direction that the optimiser's model gave, so its size is a lower limit. Atoms' moments are Hirshfeld's. A slab's gap and edges are those of the whole thin slab at its k-points, surface states and underside included, so they aren't the material's own. Where a molecule has no bound empty level, its LUMO is a state of its box. The dipole is the whole cell's, and is positive where its positive end is on top.", "in_order": [{"state": "the surface before the step", "is": "a minimum", "lengths_Å": {"Si81–O85": 1.61}, "bonded_neighbours_Å": {"Si81": "F111 1.57, O85 1.61, O57 1.61, O78 1.61", "O85": "Si81 1.61, Si61 1.62"}, "bader_charges_e": {"Si81": 3.37, "O85": -1.68}, "gap_eV": {"r²SCAN+rVV10": 6.7, "HSE06-D3(BJ)": 7.78}, "band_edges_from_the_vacuum_eV": {"r²SCAN+rVV10": {"highest_filled": -8.22, "lowest_empty": -1.52}, "HSE06-D3(BJ)": {"highest_filled": -9.14, "lowest_empty": -1.36}}, "dipole_e_Å": -0.06, "angles_deg": {"Si81–O85–Si61": 141}}, {"state": "the arriving gas", "is": "a molecule of F₂", "lengths_Å": {"F112–F113": 1.4}, "bonded_neighbours_Å": {"F112": "F113 1.40", "F113": "F112 1.40"}, "bader_charges_e": {"F112": 0.0, "F113": 0.0}, "homo_lumo_gap_eV": {"r²SCAN+rVV10": 4.73, "HSE06-D3(BJ)": 7.19}}, {"state": "the adsorbed complex", "is": "a minimum off the path, the lowest that was found with the gas whole, which may lie at another site", "energy_eV": -0.23, "lengths_Å": {"F112–F113": 1.43, "F113–O97": 2.3, "F112–H102": 2.0}, "bonded_neighbours_Å": {"O97": "H101 0.96, Si73 1.62", "H102": "O98 0.96", "F112": "F113 1.43", "F113": "F112 1.43"}, "bader_charges_e": {"O97": -1.41, "H102": 0.63, "F112": -0.07, "F113": 0.01, "sum over the atoms from the gas": -0.06}, "gap_eV": {"r²SCAN+rVV10": 2.87, "HSE06-D3(BJ)": 4.63}, "dipole_e_Å": -0.13}, {"state": "the path's start", "is": "a minimum", "energy_eV": -0.2, "lengths_Å": {"F112–F113": 1.41, "Si81–F112": 3.28, "O85–F113": 3.22, "Si81–O85": 1.61}}, {"state": "the saddle", "is": "a saddle", "energy_eV": 1.04, "lengths_Å": {"F112–F113": 1.73, "Si81–F112": 1.98, "O85–F113": 2.81, "Si81–O85": 1.62}, "imaginary_wavenumber_per_cm": 403, "bonded_neighbours_Å": {"Si81": "F111 1.60, F112 1.98, O78 1.61, O85 1.62, O57 1.69", "O85": "Si61 1.61, Si81 1.62", "F112": "Si81 1.98", "F113": "none"}, "bader_charges_e": {"Si81": 3.38, "O85": -1.61, "F112": -0.37, "F113": -0.23, "sum over the atoms from the gas": -0.6}, "moments_muB": {"cell": 0.0, "F113": 0.41, "F112": 0.17, "O57": -0.15}, "gap_eV": {"r²SCAN+rVV10": 0.14, "HSE06-D3(BJ)": 0.5}, "dipole_e_Å": -0.16}, {"state": "the path's end", "is": "a minimum", "energy_eV": 0.36, "lengths_Å": {"F112–F113": 2.83, "Si81–F112": 1.61, "O85–F113": 3.13, "Si81–O85": 1.71}, "bonded_neighbours_Å": {"Si81": "F112 1.61, F111 1.65, O78 1.62, O85 1.71, O57 1.77", "O85": "Si61 1.65, Si81 1.71", "F112": "Si81 1.61", "F113": "none"}, "bader_charges_e": {"Si81": 3.39, "O85": -1.33, "F112": -0.84, "F113": -0.3, "sum over the atoms from the gas": -1.14}, "moments_muB": {"cell": 2.0, "F113": 0.67, "O57": 0.45, "O85": 0.39, "O66": 0.29}, "gap_eV": {"r²SCAN+rVV10": 0.89, "HSE06-D3(BJ)": 2.16}, "dipole_e_Å": -0.4}]}, "structures": {"about": "Positions in Å of the reacting groups and the atoms that hold them, with the vacuum along +z. The minima and saddles are r²SCAN+rVV10's. The slab is periodic in its plane, so two bonded atoms may be printed a cell apart.", "the path's start": "O57 5.27 11.14 11.68; Si61 7.41 14.07 11.86; O78 3.73 13.12 12.41; Si81 5.09 12.32 12.76; O85 6.35 13.31 12.82; F111 4.92 11.69 14.20; F112 4.84 14.53 15.17; F113 5.59 15.69 14.85", "the saddle": "O57 5.32 11.16 11.71; Si61 7.44 13.97 11.84; O78 3.76 13.02 12.42; Si81 5.10 12.29 12.95; O85 6.51 13.08 12.79; F111 4.93 11.21 14.11; F112 4.89 13.39 14.58; F113 4.97 15.05 14.09", "the path's end": "O57 5.52 11.27 11.74; Si61 7.41 13.94 11.83; O78 3.76 13.05 12.44; Si81 4.96 12.21 13.13; O85 6.46 12.94 12.74; F111 4.33 10.81 13.72; F112 5.06 12.83 14.61; F113 5.05 15.53 13.78"}, "notes_on_the_results": {"doubts": ["Another proposed path, which might be lower, came to nothing in DFT. The path has a hump, at which no saddle was found.", "The total spin changes between the saddle and the path's end. The crossing between the spin states wasn't calculated, and may lie higher or slow the step.", "DFT also followed a path whose top lies 0.37 eV lower. It was passed over for a side reaction or for its product, so there may be an easier way.", "The program warned of the electronic state or energy of the path's end (changed order)."]}, "run_times": ["r²SCAN+rVV10 relaxation, with the learned potential PET-MAD choosing the steps, 16 runs (111 to 113 atoms): 30 to 133 s each on 16 vCPUs (AMD EPYC, Intel Xeon).", "r²SCAN+rVV10 single point, with a search for lower electronic states, 22 runs (111 to 113 atoms): 40 to 334 s each on 16 vCPUs (AMD EPYC, Intel Xeon).", "search for the lowest product with the learned potential PET-MAD and D3(BJ), 2 runs (113 atoms): 411 to 635 s each on 16 vCPUs (AMD EPYC).", "search for the step's paths with the learned potential PET-MAD and D3(BJ), 2 runs (113 atoms): 2,972 to 4,403 s each on 16 vCPUs (AMD EPYC).", "starts for a second search with the learned potential PET-MAD and D3(BJ), 2 runs (113 atoms): 386 to 407 s each on 8 vCPUs (AMD EPYC).", "searches for saddles and their ends with a learned potential, and not DFT, 2 runs (113 atoms): 64 to 196 s each on one shared H100.", "r²SCAN+rVV10 relaxation of a molecule in the DFT code, with the learned potential PET-MAD choosing the steps (2 atoms): 16 s on 8 vCPUs (AMD EPYC).", "r²SCAN+rVV10 single point of a molecule in the DFT code, with a search for lower electronic states (2 atoms): 18 s on 8 vCPUs (AMD EPYC).", "r²SCAN+rVV10 search for saddles and their ends in the DFT code, with the learned potential PET-MAD choosing the steps, 3 runs (113 atoms): 3,774 to 17,312 s each on 16 vCPUs (AMD EPYC).", "rev-vdW-DF2 single point of a molecule in the DFT code, with a search for lower electronic states (2 atoms): 8 s on 8 vCPUs (AMD EPYC).", "RPBE single point of a molecule in the DFT code, with a search for lower electronic states (2 atoms): 5 s on 8 vCPUs (AMD EPYC).", "HSE06-D3(BJ) single point of a molecule in the DFT code, with a search for lower electronic states (2 atoms): 14 s on 8 vCPUs (AMD EPYC).", "ωB97M-V single point of a molecule in the DFT code, with a search for lower electronic states (2 atoms): 33 s on 8 vCPUs (AMD EPYC).", "rev-vdW-DF2 single point, with a search for lower electronic states, 3 runs (111 to 113 atoms): 30 to 50 s each on 16 vCPUs (AMD EPYC).", "RPBE single point, with a search for lower electronic states, 3 runs (111 to 113 atoms): 22 to 38 s each on 16 vCPUs (AMD EPYC, Intel Xeon).", "HSE06-D3(BJ) single point, with a search for lower electronic states, 2 runs (111 to 113 atoms): 13 to 14 s each on one H200.", "ωB97M-V single point, with a search for lower electronic states (111 atoms): 25 s on one H200.", "ωB97M-V single point, with a search for lower electronic states, 2 runs (113 atoms): 27 to 29 s each on one H100.", "r²SCAN+rVV10 force constants by finite differences in the DFT code, 8 runs (111 to 113 atoms): 231 to 1,616 s each on 16 vCPUs (AMD EPYC, Intel Xeon).", "r²SCAN+rVV10 force constants by finite differences in the DFT code (2 atoms): 20 s on 8 vCPUs (AMD EPYC).", "HSE06-D3(BJ) single point, with a search for lower electronic states (113 atoms): 15 s on one H100.", "rev-vdW-DF2 single points on 3 structures in the DFT code, with a search for lower electronic states, 2 runs (113 atoms): 286 to 373 s each on 16 vCPUs (AMD EPYC).", "RPBE single points on 3 structures in the DFT code, with a search for lower electronic states, 2 runs (113 atoms): 265 to 374 s each on 16 vCPUs (AMD EPYC, Intel Xeon).", "HSE06-D3(BJ) single points on 3 structures in the DFT code, with a search for lower electronic states (113 atoms): 61 s on one H200.", "single points of a molecule or a capped cluster in HSE06-D3(BJ), ωB97M-V, r²SCAN+rVV10, in a triple-zeta basis, in the DFT code, 4 runs (2 to 13 atoms): 4 to 14 s each on 8 vCPUs (AMD EPYC).", "CCSD(T) of a molecule or a capped cluster in a triple-zeta basis, with MP2 in a quadruple-zeta one, in the DFT code, 3 runs (11 to 13 atoms): 15 to 75 s each on 16 vCPUs (AMD EPYC, Intel Xeon).", "CCSD(T) of a molecule or a capped cluster in a triple-zeta basis, with MP2 in a quadruple-zeta one, in the DFT code (2 atoms): 6 s on 8 vCPUs (AMD EPYC).", "search for open lines to the bond with the learned potential PET-MAD and D3(BJ) (113 atoms): 716 s on 16 vCPUs (Intel Xeon).", "r²SCAN+rVV10 search for a direct attack in the DFT code, with the learned potential PET-MAD choosing the steps, 2 runs (113 atoms): 80 to 89 s each on 16 vCPUs (AMD EPYC).", "search for an intact product with the learned potential PET-MAD and D3(BJ) (113 atoms): 641 s on 16 vCPUs (AMD EPYC).", "HSE06-D3(BJ) single points on 3 structures in the DFT code, with a search for lower electronic states (113 atoms): 56 s on one H100."]}